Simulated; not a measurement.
{"formula": "KLiCeSe3", "space_group": "P2_1/m", "property": "spin–orbit splittings at the band edges", "method": {"name": "r²SCAN with spin–orbit coupling", "program": "dft", "known_error": "In our tests on 11 semiconductors with no atom heavier than tellurium, r²SCAN's split-off energies were typically 5% under the measured ones (in Carrier and Wei, arXiv:cond-mat/0403409), while its gaps are usually too narrow, and its spin splittings have had only one test against measurement (Sakano et al., arXiv:1205.3005)."}, "notes": ["The bands, and so the gap, were made self-consistent with spin–orbit coupling, with no atom moved.", "The crystal has an inversion, which with time reversal keeps every level twofold, so no band's spins are split.", "Coordinates of k are in the reciprocal axes of the conventional cell.", "The remaining notes are on the crystal's structure and ground state.", "r²SCAN leaves the 4f electron of trivalent Ce at the Fermi level, which can make an insulator a metal. A partly filled 4f shell has several states in r²SCAN, and a calculation can end in one that is up to 0.1 eV per atom above the lowest."], "caution": "The crystal's structure or ground state is in some doubt; see the notes after the results.", "structure": {"cell": {"a": 8.87, "b": 4.274, "c": 9.301, "beta": 104.44}, "sites": [["K", "2e", 0.2014, 0.25, 0.2497], ["Li", "2e", 0.0807, 0.25, 0.5913], ["Ce", "2e", 0.68, 0.25, 0.159], ["Se", "2e", 0.1184, 0.25, 0.8707], ["Se", "2e", 0.5412, 0.25, 0.8402], ["Se", "2e", 0.7912, 0.25, 0.4642]], "relaxed_in": "r²SCAN+rVV10", "starting_structure": "a calculated one from the Alexandria database"}, "values": {"r²SCAN_gap_without_the_coupling_eV": 1.04, "r²SCAN_gap_with_the_coupling_eV": 0.94, "valence_top_at": "near k = (0.4, 0.06, 0.24)", "conduction_bottom_at": "near k = (0.29, 0.46, −0.33)", "valence_spin_splitting_meV": 0, "valence_spin_splitting_coefficient_α_eV_Å": 0, "conduction_spin_splitting_meV": 0, "conduction_spin_splitting_coefficient_α_eV_Å": 0}, "ground_state": {"method": "r²SCAN+rVV10", "program": "dft", "energy_above_hull_meV_per_atom": 47, "magnetic_order": "none"}, "notes_on_the_results": {"notes": ["Without the coupling, neither edge is a threefold level that lies clear of the other bands, so no split-off energy is given.", "The remaining notes are on the crystal's structure and ground state.", "At its size, the gap in r²SCAN+rVV10 is typically 20 to 40% too narrow, by our tests, and can be under half the real one.", "Its Ce comes out tetravalent, with no moment, which is doubtful in a compound without N, O, F or Cl: in our tests Ce was trivalent in all 30 such compounds that had a gap and a measured structure, though most of their formulas ask for that. So the real crystal, if it exists, may have moments on Ce, and then a narrower gap or none, whatever the method's usual error."]}, "run_times": {"this_property": ["r²SCAN single point, 2 runs (12 atoms): 11 s (30 k-points) and 25 s (120 k-points) on 4 vCPUs (Intel Xeon).", "r²SCAN single point with band energies (12 atoms, 30 k-points, bands at 85 k-points): 9 s on 16 vCPUs (AMD EPYC).", "r²SCAN single point with band energies, 2 runs (12 atoms, 30 k-points): 10 s (bands at 15 k-points) and 18 s (bands at 41 k-points) on 4 vCPUs (Intel Xeon).", "r²SCAN+SOC single point with band energies (12 atoms, 30 k-points, with a search for the band edges over many further k-points): 12 s on 16 vCPUs (AMD EPYC).", "Together these used 9.9 vCPU-minutes."]}}